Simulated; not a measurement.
{"formula": "MgHgTe2", "space_group": "C2/c", "property": "electric field gradients and quadrupole couplings", "method": {"name": "r²SCAN+rVV10", "program": "dft", "known_error": "These runs use's own PAW data, which differ from the ground state's."}, "notes": ["The gradients are for atoms at rest. Vzz is the tensor's principal value of largest size. A coupling is the size of eQVzz/h, for the isotope's tabulated quadrupole moment Q (Stone, IAEA, INDC(NDS)-0833, 2021).", "Spin–orbit coupling is left out, which can move the gradients at and beside Hg and Te. In our tests it moved some heavy elements' by next to nothing, and Bi's in Bi₂Se₃ by over half.", "We haven't compared a gradient at Hg with measurement, so the known error doesn't cover it.", "The remaining notes are on the crystal's structure and ground state.", "The gap in r²SCAN+rVV10 is typically 20 to 30% too narrow, by our tests."], "caution": "Some of these results are doubtful; see the notes after them.", "values": {"sites": {"Mg": {"Vzz_1e21_V_per_m2": -1.42, "asymmetry": 0.84, "isotope": "25Mg", "quadrupole_coupling_size_MHz": 6.83, "highest_NQR_line_MHz": 1.86}, "Hg": {"Vzz_1e21_V_per_m2": -57.3, "asymmetry": 0.12, "Vzz_axis": "towards a neighbouring Te", "isotope": "201Hg", "quadrupole_coupling_size_MHz": 537, "highest_NQR_line_MHz": 269}, "Te": {"Vzz_1e21_V_per_m2": 40.3, "asymmetry": 0.15}}}, "structure": {"cell": {"a": 7.536, "b": 4.807, "c": 14.109, "beta": 99.34}, "sites": [["Mg", "4e", 0, 0.2328, 0.25], ["Hg", "4c", 0.25, 0.25, 0], ["Te", "8f", 0.1783, 0.1132, 0.6328]], "relaxed_in": "r²SCAN+rVV10", "starting_structure": "a calculated one from the Alexandria database"}, "ground_state": {"method": "r²SCAN+rVV10", "program": "dft", "energy_above_hull_meV_per_atom": 56, "magnetic_order": "none"}, "notes_on_the_results": {"notes": ["Among the atoms of Hg, Vzz lies along 2 different directions.", "Where the asymmetry is near 1, Vzz's sign and axis say little.", "The remaining notes are on the crystal's structure and ground state.", "Another structure of this formula, one from Alexandria in space group R3m, lies 45 meV per atom below the crystal."]}, "run_times": {"this_property": ["r²SCAN+rVV10 single point with electric field gradients (8 atoms, 192 k-points): 12 s on 4 vCPUs (Intel Xeon)."]}}